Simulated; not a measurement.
{"formula": "Zn3(TeO3)2Cl2", "space_group": "C2/m", "property": "spin–orbit splittings at the band edges", "method": {"name": "r²SCAN with spin–orbit coupling", "program": "dft", "known_error": "In our tests on 11 semiconductors with no atom heavier than tellurium, r²SCAN's split-off energies were typically 5% under the measured ones (in Carrier and Wei, arXiv:cond-mat/0403409), while its gaps are usually too narrow, and its spin splittings have had only one test against measurement (Sakano et al., arXiv:1205.3005)."}, "notes": ["The bands, and so the gap, were made self-consistent with spin–orbit coupling, with no atom moved.", "The crystal has an inversion, which with time reversal keeps every level twofold, so no band's spins are split.", "Coordinates of k are in the reciprocal axes of the conventional cell.", "The remaining notes are on the crystal's structure and ground state.", "The gap in r²SCAN+rVV10 is typically 20 to 30% too narrow, by our tests."], "structure": {"cell": {"a": 9.338, "b": 6.47, "c": 7.762, "beta": 109.85}, "sites": [["Zn", "2a", 0, 0, 0], ["Zn", "4i", 0.4249, 0, 0.1499], ["Te", "4i", 0.1575, 0, 0.7232], ["Cl", "4i", 0.2764, 0, 0.3455], ["O", "4i", 0.3614, 0, 0.8679], ["O", "8j", 0.0835, 0.1933, 0.8552]], "relaxed_in": "r²SCAN+rVV10", "starting_structure": "a calculated one from the Open Quantum Materials Database"}, "values": {"r²SCAN_gap_without_the_coupling_eV": 3.01, "r²SCAN_gap_with_the_coupling_eV": 3.0, "valence_top_at": "near k = (0, 0.42, 0)", "conduction_bottom_at": "near k = (0, 0.37, 0)", "valence_spin_splitting_meV": 0, "valence_spin_splitting_coefficient_α_eV_Å": 0, "conduction_spin_splitting_meV": 0, "conduction_spin_splitting_coefficient_α_eV_Å": 0}, "ground_state": {"method": "r²SCAN+rVV10", "program": "dft", "energy_above_hull_meV_per_atom": 46, "magnetic_order": "none"}, "notes_on_the_results": {"notes": ["Without the coupling, neither edge is a threefold level that lies clear of the other bands, so no split-off energy is given."]}, "run_times": {"this_property": ["r²SCAN single point, 2 runs (13 atoms): 13 s (48 k-points) and 24 s (192 k-points) on 4 vCPUs (Intel Xeon).", "r²SCAN single point with band energies (13 atoms, 48 k-points, bands at 118 k-points): 15 s on 16 vCPUs (Intel Xeon).", "r²SCAN single point with band energies, 2 runs (13 atoms, 48 k-points): 19 s (bands at 38 k-points) and 21 s (bands at 24 k-points) on 4 vCPUs (Intel Xeon).", "r²SCAN+SOC single point with band energies (13 atoms, 48 k-points, with a search for the band edges over many further k-points): 9 s on 16 vCPUs (Intel Xeon).", "Together these used 12 vCPU-minutes."]}}